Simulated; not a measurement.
{"formula": "RhGeTe", "space_group": "P2_1", "property": "spin–orbit splittings at the band edges", "method": {"name": "r²SCAN with spin–orbit coupling", "program": "dft", "known_error": "In our tests on 11 semiconductors with no atom heavier than tellurium, r²SCAN's split-off energies were typically 5% under the measured ones (in Carrier and Wei, arXiv:cond-mat/0403409), while its gaps are usually too narrow, and its spin splittings have had only one test against measurement (Sakano et al., arXiv:1205.3005)."}, "notes": ["The bands, and so the gap, were made self-consistent with spin–orbit coupling, with no atom moved.", "Coordinates of k are in the reciprocal axes of the conventional cell."], "caution": "Some of these results are doubtful; see the notes after them.", "values": {"r²SCAN_gap_without_the_coupling_eV": 0.22, "r²SCAN_gap_with_the_coupling_eV": 0.16, "valence_top_at": "near k = (0.44, 0, −0.31)", "conduction_bottom_at": "near k = (0, 0.08, 0.5)", "valence_spin_splitting_meV": 240, "conduction_spin_splitting_meV": 32, "conduction_spin_splitting_coefficient_α_eV_Å": 0.37}, "structure": {"cell": {"a": 6.42, "b": 6.388, "c": 6.513, "beta": 115.2}, "sites": [["Rh", "2a", 0.2242, 0, 0.467], ["Rh", "2a", 0.2292, 0.5015, 0.9511], ["Ge", "2a", 0.1473, 0.3466, 0.5775], ["Ge", "2a", 0.3536, 0.8525, 0.8686], ["Te", "2a", 0.1651, 0.1213, 0.0654], ["Te", "2a", 0.3433, 0.6191, 0.3792]], "relaxed_in": "r²SCAN", "starting_structure": "a calculated one from the Alexandria database"}, "ground_state": {"method": "r²SCAN", "program": "dft", "energy_above_hull_meV_per_atom": 105, "magnetic_order": "none"}, "notes_on_the_results": {"notes": ["r²SCAN's gap with the coupling, 0.16 eV, is well under HSE06's with spin–orbit coupling, 0.31, which can make the spin splittings many times too large.", "Without the coupling, neither edge is a threefold level that lies clear of the other bands, so no split-off energy is given.", "Spins at the valence edge: the band's two branches lie 235 meV apart. The edge lies 0.190 Å⁻¹ from the zone-boundary point k = (0.5, 0, −0.5), where time reversal makes them meet, and 281 meV higher than the band there. That is more than the splitting, so the edge has been moved by something else, and no linear coefficient describes it. Close to that point the band's branches part by 2αk, with α of 1.36 eV Å roughly along [1 0 −1], 0.22 roughly along [1 0 1], and next to nothing at right angles to both, which doesn't count as the edge's.", "Spins at the conduction edge: the band's two branches lie 32 meV apart. The edge lies 0.082 Å⁻¹ from the zone-boundary point k = (0, 0, 0.5), where time reversal makes them meet, and 7.7 meV lower than the band there. Near that point they part by 2αk, with a linear coefficient α of 0.37 eV Å roughly along [2 0 3], 0.22 along [0 1 0], and next to nothing at right angles to both. The edge's offset is partly in a direction with less splitting, and parts the levels only as 0.048 Å⁻¹ would at the largest α. The spins mix Rashba's pattern with a radial one. Their component along any one axis makes up at most 74% of their squared length, with each direction of k weighted by its splitting squared. Rashba's pattern makes up 34% of the spins' squared length, with the same weights.", "The remaining notes are on the crystal's structure and ground state.", "The crystal lies 105 meV per atom above another structure of this formula, one from the Materials Project in space group Pbca.", "In r²SCAN, a gap as narrow as this crystal's is often half the real one, or less."]}, "run_times": {"this_property": ["r²SCAN+SOC single point with band energies (12 atoms, 72 k-points, with a search for the band edges over many further k-points): 1.8 min on 16 vCPUs (Intel Xeon)."]}}